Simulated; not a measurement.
{"formula": "SrMg11Ag", "space_group": "C2/m", "property": "surface energy and work function", "of": {"face": "(1 1 0)", "terminations": ["Mg, with Mg3Ag at 0.74 Å beneath it as cut", "Mg, with SrMg4 at 1.48 Å beneath it as cut"]}, "method": {"name": "r²SCAN on a slab", "program": "dft", "known_error": "In our r²SCAN tests, work functions were 0.2 eV too low on average and up to 0.7 (37 faces of 16 crystals), and five elements' mean surface energies within 21% of measurement; compounds' are untested."}, "notes": ["The surface stress is rough: in our test on one face of a metal, it went from 0.8 to 1.9 N/m with the mesh and the thickness.", "The cut breaks 27.8 Mg–Mg (2.89 to 3.64 Å), 9.8 Sr–Mg (3.65 to 3.94 Å), 4.9 Mg–Ag (2.89 to 3.13 Å) and 1.6 Sr–Ag (3.97 Å) bonds per nm², for the two new faces together.", "The slab's two sides differ, so its energy and stress are their means, and any pair of numbers is in the order of the terminations.", "The slab is bare and stoichiometric. A learned potential (PET-OMat) chose its cut and starting positions, from which r²SCAN relaxed it, with its middle held. A reconstruction may have been missed, and no other thickness was tried."], "values": {"mean_surface_energy_J_per_m2": 0.76, "work_function_eV": [3.72, 3.42], "mean_tensile_surface_stress_averaged_over_directions_N_per_m": 0.3, "outer_atoms_move_out_from_slab_middle_A": [{"Mg": -0.39}, {"Mg": -0.24}]}, "structure": {"cell": {"a": 5.783, "b": 14.665, "c": 7.82, "beta": 110.49}, "sites": [["Sr", "2a", 0, 0, 0], ["Mg", "2c", 0, 0, 0.5], ["Mg", "4e", 0.25, 0.25, 0], ["Mg", "8j", 0.1015, 0.3932, 0.2237], ["Mg", "8j", 0.1795, 0.1745, 0.3587], ["Ag", "2d", 0, 0.5, 0.5]], "relaxed_in": "r²SCAN", "starting_structure": "a calculated one from the Alexandria database", "slab": {"atoms": 39, "thickness_A": 15.2, "surface_cell": {"a": 7.82, "b": 7.88, "gamma": 82.6}}}, "ground_state": {"method": "r²SCAN", "program": "dft", "energy_above_hull_meV_per_atom": 9, "magnetic_order": "none"}, "notes_on_the_results": {"notes": ["Another cut of this face gives 0.73 J/m², as the mean of its two sides."]}, "run_times": {"this_property": ["The learned potential PET-OMat, first guess at the structure, which DFT may not use (13 atoms): 9 s on 4 vCPUs (AMD EPYC).", "The learned potential PET-OMat, screening and relaxations of candidate slabs, 3 runs (at most 112 atoms): from 60 s (1 face) to 4.7 min (13 faces) on 16 vCPUs (AMD EPYC), summing to 6.8 min.", "r²SCAN relaxation in a fixed cell, 7 runs (cell with vacuum): from 65 s (26 atoms, 49 k-points, 4 steps) to 3.4 min (52 atoms, 21 k-points, 5 steps) on 16 vCPUs (Intel Xeon), summing to 15 min.", "r²SCAN single point, 13 runs: from 61 s (13 atoms, 637 k-points) to 4.4 min (52 atoms, 35 k-points, cell with vacuum) on 16 vCPUs, summing to 25 min.", "Together these used 13 vCPU-hours.", "These runs were for 7 cuts of its faces together."]}}